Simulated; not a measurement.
{"formula": "Ti5As3", "space_group": "Pnma", "property": "Bader charges", "method": {"name": "r²SCAN, with Bader's analysis of the density", "program": "our DFT code", "known_error": "In our tests on over 100 crystals, our DFT code's and VASP's mean charges of an element differed by 0.01 e in the median, and by about 0.3 e at most, in perchlorates, where our DFT code's match a calculation with all the electrons."}, "notes": ["Sites are numbered by element in the order of the structure's list, and are given only where an element's atoms differ by 0.05 e or more.", "A Bader charge is not an oxidation state: in a salt it's usually smaller, and in an alloy it also counts how the atoms share the space.", "Our own script averages the atoms' charges, and gives any maximum of the density on a bond between two like atoms of a non-metal or metalloid to those atoms.", "Electrons between the atoms, as in an electride, count as an atom's unless the density has a maximum there."], "caution": "The crystal's structure or ground state is in some doubt; see the notes after the results.", "values": {"mean_charges_e": {"Ti": 1.08, "As": -1.81}, "charges_of_unlike_sites_e": {"Ti1": 0.97, "Ti2": 1.25, "Ti3": 1.13, "Ti4": 1.03, "As1": -1.89, "As2": -1.77}, "mean_basin_volumes_Å3": {"Ti": 11.6, "As": 23.3}}, "structure": {"cell": {"a": 9.805, "b": 7.736, "c": 6.737}, "sites": [["Ti", "4c", 0.0018, 0.25, 0.0297], ["Ti", "4c", 0.2311, 0.25, 0.3303], ["Ti", "4c", 0.2904, 0.25, 0.8417], ["Ti", "8d", 0.061, 0.052, 0.699], ["As", "4c", 0.4812, 0.25, 0.0837], ["As", "8d", 0.175, 0.5095, 0.0719]], "relaxed_in": "r²SCAN", "starting_structure": "a calculated one from the Materials Project"}, "ground_state": {"method": "r²SCAN", "program": "our DFT code", "energy_above_hull_meV_per_atom": 24, "magnetic_order": "none"}, "notes_on_the_results": {"notes": ["The remaining notes are on the crystal's structure and ground state.", "Learned potentials relaxed some other structures of this formula and put them higher, and DFT didn't calculate them, so one may still be lower."]}, "run_times": {"this_property": ["Our DFT code, r²SCAN single point with Bader charges (32 atoms, 180 k-points): 61 s on 16 vCPUs (AMD EPYC)."]}}